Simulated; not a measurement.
{"formula": "W2C", "space_group": "Pnnm", "property": "electric field gradients and quadrupole couplings", "method": {"name": "r²SCAN", "program": "dft", "known_error": "In our tests on 74 crystals, 83 quadrupole couplings of various elements lay typically 10% from the measured ones, and within 25% four times in five, though small ones can be far off."}, "notes": ["The gradients are for atoms at rest. Vzz is the tensor's principal value of largest size.", "Spin–orbit coupling is left out, which can move the gradients at and beside W. In our tests it moved some heavy elements' by next to nothing, and Bi's in Bi₂Se₃ by over half.", "We haven't compared a gradient at W with measurement, so the known error doesn't cover it."], "caution": "Some of these results are doubtful; see the notes after them.", "structure": {"cell": {"a": 4.682, "b": 5.272, "c": 3.021}, "sites": [["W", "4g", 0.2405, 0.3414, 0], ["C", "2a", 0, 0, 0]], "relaxed_in": "r²SCAN", "starting_structure": "a calculated one from the Open Quantum Materials Database"}, "values": {"sites": {"W": {"Vzz_1e21_V_per_m2": -12.8, "asymmetry": 0.16}, "C": {"Vzz_1e21_V_per_m2": -0.42, "asymmetry": 0.93, "Vzz_axis": "along c"}}}, "ground_state": {"method": "r²SCAN", "program": "dft", "energy_above_hull_meV_per_atom": 116, "magnetic_order": "none"}, "notes_on_the_results": {"notes": ["By Löwdin's projections, C's p orbital along the axis of Vzz holds 1.17 electrons, and the two across it 1.15 each on average. These counts move charge from anions to cations, so they compare only between sites with like neighbours, and to about 0.03 electron. In our tests an imbalance of under 0.2 electron followed the gradient poorly.", "At W, a coarser mesh of k-points may change the gradient by up to a quarter, or by 0.04 × 10²¹ V/m² where it is small.", "Where the asymmetry is near 1, Vzz's sign and axis say little.", "The remaining notes are on the crystal's structure and ground state.", "Another structure of this formula, one from the Materials Project in space group Pbcn, lies 6 meV per atom below the crystal."]}, "run_times": {"this_property": ["r²SCAN single point with electric field gradients (6 atoms, 5,016 k-points): 11 s on 16 vCPUs (AMD EPYC).", "r²SCAN single point with electric field gradients (6 atoms, 2,520 k-points): 10 s on 4 vCPUs (AMD EPYC).", "r²SCAN single point (6 atoms, 1,152 k-points): 8 s on 4 vCPUs (AMD EPYC).", "Together these used 4.1 vCPU-minutes."]}}